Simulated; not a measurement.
{"formula": "Cu2BeSiTe4", "space_group": "I-42m", "property": "lattice thermal conductivity", "of": {"temperature_K": 600}, "method": {"name": "the phonons' Boltzmann equation with three-phonon, four-phonon and isotope scattering, and wave-like tunnelling between branches, on forces from r²SCAN+rVV10", "program": "The DFT code, phono3py 4.13 and FourPhonon 1.3, with our own scripts for the force constants", "known_error": "In our test of r²SCAN near 300 K on 44 crystals that are bonded in three dimensions, it lay typically 13% above single crystals' measured values and 50% above polycrystals', and one in ten was off by a factor of 2."}, "notes": ["The crystal is taken as perfectly ordered, and any mixing of its elements on one kind of site, as in a solid solution, would usually lower the conductivity, and greatly if their masses differ widely.", "The conductivity is a mean over directions, for the perfect lattice as it is at 0 K, whether or not that survives to this temperature.", "The force constants were fitted to the forces in 140 randomly displaced supercells, with Born charges found by perturbation theory with r²SCAN.", "The strongest bonds set the cubic forces' share, which says little of a loosely held atom.", "The carriers' medians are weighted by the heat that each mode carries, and that of the free path needn't be the product of the other two. These medians follow whichever modes still carry the heat, so more scattering can raise them.", "Branches are counted from the lowest at each wavevector.", "The phonons' mesh has 1,210 wavevectors, and a listed mode's share of the heat is that of all its equivalent wavevectors together. The modes nearest Γ also stand for the longer waves that the mesh misses, so their shares, and those of the lowest frequencies, depend on the mesh. The four-phonon rates are sampled at random, so the lifetime and share of a mode that is scattered mostly that way can be far off.", "Tunnelling between branches is in the conductivity, and is left out of the shares of the heat and of the medians.", "The grains' walls are taken to scatter every phonon. The values by axis within one grain have the bulk crystal's tunnelling.", "Wavevectors q are in the reciprocal axes of the conventional cell.", "The values leave out spin–orbit coupling.", "The remaining notes are on the crystal's structure and ground state.", "The ground state's two gaps alone don't show whether spin–orbit coupling has inverted the bands.", "r²SCAN+rVV10 puts Cu's and Ag's filled d levels too high, so such a compound's gap is typically 0.6 to 1.1 eV too narrow, and can close.", "With spin–orbit coupling a gap in r²SCAN+rVV10 is usually too narrow, unless the bands are inverted, so it needn't be nearer the real one than the gap without."], "structure": {"cell": {"a": 5.786, "c": 11.838}, "sites": [["Cu", "4d", 0, 0.5, 0.25], ["Be", "2a", 0, 0, 0], ["Si", "2b", 0, 0, 0.5], ["Te", "8i", 0.244, 0.244, 0.1245]], "relaxed_in": "r²SCAN+rVV10", "starting_structure": "a calculated one, made by putting other elements into a structure from the Materials Project or the Crystallography Open Database and relaxing it with the learned potential PET-OMat"}, "values": {"conductivity_W_per_m_K": 6.3, "conductivity_by_axis_W_per_m_K": {"a": 6.8, "b": 6.8, "c": 5.3}, "isotopically_pure_conductivity_W_per_m_K": 6.4, "conductivity_in_100_nm_grains_W_per_m_K": 3.5, "conductivity_by_axis_within_one_100_nm_grain_W_per_m_K": {"a": 3.9, "b": 3.9, "c": 2.7}, "frequency_below_which_heat_is_carried_in_100_nm_grains_cm-1": {"50%": 52, "90%": 91}, "percent_of_heat_by_the_lowest_three_branches_in_100_nm_grains": 64, "lattice_thermal_diffusivity_mm2_per_s": 3.9, "isochoric_heat_capacity_MJ_per_m3_K": 1.64, "heat_carriers": {"median_free_path_nm": 84, "median_speed_km_per_s": 2.0, "median_lifetime_ps": 36, "percent_of_heat_capacity_that_carries_half_the_heat": 1.1}, "frequency_below_which_heat_is_carried_cm-1": {"50%": 38, "90%": 81}, "percent_of_heat_by_frequency_cm-1": {"0 to 20": 15, "20 to 30": 19, "30 to 40": 18, "40 to 50": 15, "50 to 60": 9, "60 to 70": 6, "70 to 80": 7, "80 to 90": 5, "90 to 100": 2, "over 100": 4}, "percent_of_heat_by_branch": {"1": 32, "2": 25, "3": 22, "4": 3, "5": 4, "6": 4, "7 to 24": 12}, "modes_that_carry_the_most_heat": [{"branch": 3, "at": "q = (1/11, 0, 0)", "equivalent_wavevectors": 4, "frequency_cm-1": 21, "speed_km_per_s": 3.9, "lifetime_ps": 160, "percent_of_heat": 4.9}, {"branch": 2, "at": "q = (1/11, 0, 0)", "equivalent_wavevectors": 4, "frequency_cm-1": 14, "speed_km_per_s": 2.6, "lifetime_ps": 240, "percent_of_heat": 3.2}, {"branch": 3, "at": "q = (1/11, 0, 1/5)", "equivalent_wavevectors": 8, "frequency_cm-1": 33, "speed_km_per_s": 4.1, "lifetime_ps": 52, "percent_of_heat": 3.1}, {"branch": 1, "at": "q = (1/11, 0, 1/5)", "equivalent_wavevectors": 8, "frequency_cm-1": 15, "speed_km_per_s": 1.9, "lifetime_ps": 190, "percent_of_heat": 2.4}, {"branch": 1, "at": "q = (1/11, 0, 0)", "equivalent_wavevectors": 4, "frequency_cm-1": 14, "speed_km_per_s": 2.6, "lifetime_ps": 180, "percent_of_heat": 2.3}, {"branch": 3, "at": "q = (0, 0, 1/5)", "equivalent_wavevectors": 2, "frequency_cm-1": 23, "speed_km_per_s": 4.0, "lifetime_ps": 120, "percent_of_heat": 2.1}, {"branch": 1, "at": "q = (2/11, 1/11, 1/5)", "equivalent_wavevectors": 16, "frequency_cm-1": 27, "speed_km_per_s": 2.1, "lifetime_ps": 76, "percent_of_heat": 1.8}, {"branch": 3, "at": "q = (1/11, 1/11, 0)", "equivalent_wavevectors": 4, "frequency_cm-1": 32, "speed_km_per_s": 4.1, "lifetime_ps": 59, "percent_of_heat": 1.7}], "heat_capacity_weighted_anharmonic_linewidth_percent_of_frequency": 2.6, "that_linewidth_without_four_phonon_scattering_percent": 1.0, "cubic_forces_at_classical_thermal_displacements_percent_of_harmonic": 27, "four_phonon_percent_of_heat_carrying_phonons_scattering": 25, "tunnelling_percent_of_conductivity": 2}, "ground_state": {"method": "r²SCAN+rVV10", "program": "dft", "energy_above_hull_meV_per_atom": 33, "magnetic_order": "none"}, "notes_on_the_results": {"notes": ["The conductivity would be 37% higher without four-phonon scattering, and 1% lower in the relaxation-time approximation.", "Our own correction for the longest sound waves, which phono3py's mesh samples poorly, gives 11% of the conductivity.", "Tunnelling isn't calculated again for the mean values without four-phonon scattering, with one isotope of each element and in grains, but is held at 0.13 W/(m K).", "By the fitted force constants, the lowest optical mode at Γ is 67 cm⁻¹, moving the atoms mostly perpendicular to c, with 72% of its kinetic energy on Te and 21% on Cu; and the lowest mode of the waves that double the cell, at q = (1/2, 1/2, 0), is 41 cm⁻¹, moving the atoms mostly perpendicular to c, with 61% of its kinetic energy on Te and 39% on Cu.", "A separate calculation of its harmonic spectrum, by frozen waves, found no imaginary mode at its own wavevectors."]}, "run_times": {"this_property": ["Drawing of randomly displaced supercells: 1 s on 4 vCPUs (AMD EPYC).", "r²SCAN+rVV10 single point, 6 runs: from 22 s (24 atoms, 32 k-points) to 2.1 min (40 atoms, 20 k-points) on 4 vCPUs, summing to 6.6 min.", "r²SCAN+rVV10 single point, 2 runs (40 atoms, 60 k-points): 4 s each on one H100 GPU.", "r²SCAN+rVV10 single point, 136 runs: from 14 s (24 atoms, 32 k-points) to 54 s (40 atoms, 32 k-points) on 16 vCPUs, summing to 57 min.", "r²SCAN DFPT permittivity and Born charges with their ground state (8 atoms, 200 k-points, further k-points of its own for the field's response): 3.0 min on 4 vCPUs (Intel Xeon 6975P-C).", "phono3py and FourPhonon, phonon Boltzmann transport with three-phonon scattering and randomly sampled four-phonon processes, after a fit of force constants to given forces (8 atoms, 1,210 three-phonon q-points): 3.1 min on 16 vCPUs (Intel Xeon).", "Together these used 17 vCPU-hours and 8 s of an H100."]}}